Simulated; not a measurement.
{"formula": "MgTiN2", "space_group": "Pnma", "property": "shifts of the vibrations at Γ with pressure", "method": {"name": "harmonic modes at Γ, from force constants by perturbation theory in r²SCAN, in cells with 2% less and more volume, with the shape and atoms relaxed", "program": "The DFT code, with our own scripts for the modes and their slopes", "known_error": "In our tests on 14 insulators without moments, half of 62 measured slopes, all under 10 cm⁻¹ per GPa, were met within 0.4, and nine in ten within 1.1."}, "notes": ["A Grüneisen parameter is −d ln ν/d ln V, and a slope is that times the frequency over the bulk modulus, both at zero pressure and 0 K.", "In our tests, two codes' Grüneisen parameters differed by up to 0.15 for lines above 170 cm⁻¹, and mostly by up to 0.4 for those from 90 to 150, and none under 90 was compared. For a line near 90 cm⁻¹ that pressure softens fast, they were −5.9 and −4.4.", "Polar modes are taken at their transverse frequencies."], "values": {"highest_mode_slope_cm-1_per_GPa": 4.4, "highest_mode_gruneisen_parameter": 1.0, "least_gruneisen_parameter_of_modes_from_50_cm-1": -1.3, "modes": [{"frequency_cm-1": 118, "symmetry": "B2u", "allowed_in": "infrared", "gruneisen_parameter": 17.4, "slope_cm-1_per_GPa": 11.9, "kinetic_energy_and_motion": "N 51%, Ti 45%; stretches Ti–N"}, {"frequency_cm-1": 132, "symmetry": "B3u", "allowed_in": "infrared", "gruneisen_parameter": -1.3, "slope_cm-1_per_GPa": -1.0, "kinetic_energy_and_motion": "Ti 40%, N 31%, Mg 29%"}, {"frequency_cm-1": 140, "symmetry": "Au", "allowed_in": "neither Raman nor infrared", "gruneisen_parameter": 6.5, "slope_cm-1_per_GPa": 5.2, "kinetic_energy_and_motion": "Ti 98%; stretches Ti–N"}, {"frequency_cm-1": 178, "symmetry": "B1g", "allowed_in": "Raman", "gruneisen_parameter": 5.73, "slope_cm-1_per_GPa": 5.9, "kinetic_energy_and_motion": "Ti 91%; stretches Ti–N"}, {"frequency_cm-1": 186, "symmetry": "B1u", "allowed_in": "infrared", "gruneisen_parameter": -0.32, "slope_cm-1_per_GPa": -0.3, "kinetic_energy_and_motion": "Mg 36%, Ti 35%, N 29%"}, {"frequency_cm-1": 190, "symmetry": "Ag", "allowed_in": "Raman", "gruneisen_parameter": -0.31, "slope_cm-1_per_GPa": -0.3, "kinetic_energy_and_motion": "Mg 34%, Ti 33%, N 33%"}, {"frequency_cm-1": 193, "symmetry": "B3g", "allowed_in": "Raman", "gruneisen_parameter": 5.43, "slope_cm-1_per_GPa": 6.0, "kinetic_energy_and_motion": "Ti 94%; stretches Ti–N"}, {"frequency_cm-1": 269, "symmetry": "Ag", "allowed_in": "Raman", "gruneisen_parameter": 0.74, "slope_cm-1_per_GPa": 1.1, "kinetic_energy_and_motion": "Ti 55%, Mg 29%, N 16%"}, {"frequency_cm-1": 289, "symmetry": "Au", "allowed_in": "neither Raman nor infrared", "gruneisen_parameter": 0.7, "slope_cm-1_per_GPa": 1.2, "kinetic_energy_and_motion": "Mg 82%, N 18%"}, {"frequency_cm-1": 303, "symmetry": "B2g", "allowed_in": "Raman", "gruneisen_parameter": 0.72, "slope_cm-1_per_GPa": 1.3, "kinetic_energy_and_motion": "Ti 49%, Mg 37%"}, {"frequency_cm-1": 315, "symmetry": "B2g", "allowed_in": "Raman", "gruneisen_parameter": 1.91, "slope_cm-1_per_GPa": 3.5, "kinetic_energy_and_motion": "Mg 45%, Ti 33%, N 21%"}, {"frequency_cm-1": 318, "symmetry": "B3u", "allowed_in": "infrared", "gruneisen_parameter": 1.9, "slope_cm-1_per_GPa": 3.5, "kinetic_energy_and_motion": "Mg 66%, Ti 25%"}, {"frequency_cm-1": 337, "symmetry": "B1g", "allowed_in": "Raman", "gruneisen_parameter": 1.01, "slope_cm-1_per_GPa": 2.0, "kinetic_energy_and_motion": "Mg 58%, N 42%"}, {"frequency_cm-1": 338, "symmetry": "B2g", "allowed_in": "Raman", "gruneisen_parameter": 1.37, "slope_cm-1_per_GPa": 2.7, "kinetic_energy_and_motion": "Mg 93%"}, {"frequency_cm-1": 342, "symmetry": "Ag", "allowed_in": "Raman", "gruneisen_parameter": 1.57, "slope_cm-1_per_GPa": 3.1, "kinetic_energy_and_motion": "Mg 85%"}, {"frequency_cm-1": 350, "symmetry": "Au", "allowed_in": "neither Raman nor infrared", "gruneisen_parameter": 2.34, "slope_cm-1_per_GPa": 4.7, "kinetic_energy_and_motion": "N 98%; stretches Ti–N"}, {"frequency_cm-1": 362, "symmetry": "B1u", "allowed_in": "infrared", "gruneisen_parameter": 2.12, "slope_cm-1_per_GPa": 4.4, "kinetic_energy_and_motion": "Mg 71%, Ti 21%"}, {"frequency_cm-1": 367, "symmetry": "B3u", "allowed_in": "infrared", "gruneisen_parameter": 1.24, "slope_cm-1_per_GPa": 2.6, "kinetic_energy_and_motion": "Mg 51%, Ti 42%"}, {"frequency_cm-1": 369, "symmetry": "B3g", "allowed_in": "Raman", "gruneisen_parameter": 0.77, "slope_cm-1_per_GPa": 1.6, "kinetic_energy_and_motion": "Mg 87%"}, {"frequency_cm-1": 381, "symmetry": "B2u", "allowed_in": "infrared", "gruneisen_parameter": 1.28, "slope_cm-1_per_GPa": 2.8, "kinetic_energy_and_motion": "Mg 62%, N 31%"}, {"frequency_cm-1": 393, "symmetry": "Ag", "allowed_in": "Raman", "gruneisen_parameter": 1.53, "slope_cm-1_per_GPa": 3.5, "kinetic_energy_and_motion": "Ti 64%, N 18%, Mg 17%"}, {"frequency_cm-1": 397, "symmetry": "B1u", "allowed_in": "infrared", "gruneisen_parameter": 1.77, "slope_cm-1_per_GPa": 4.0, "kinetic_energy_and_motion": "Mg 57%, Ti 34%"}, {"frequency_cm-1": 412, "symmetry": "B2g", "allowed_in": "Raman", "gruneisen_parameter": 0.7, "slope_cm-1_per_GPa": 1.7, "kinetic_energy_and_motion": "Ti 83%"}, {"frequency_cm-1": 436, "symmetry": "Ag", "allowed_in": "Raman", "gruneisen_parameter": 1.88, "slope_cm-1_per_GPa": 4.7, "kinetic_energy_and_motion": "N 57%, Mg 32%"}, {"frequency_cm-1": 449, "symmetry": "B1u", "allowed_in": "infrared", "gruneisen_parameter": 2.34, "slope_cm-1_per_GPa": 6.0, "kinetic_energy_and_motion": "N 74%, Ti 17%; stretches Ti–N"}, {"frequency_cm-1": 454, "symmetry": "B3u", "allowed_in": "infrared", "gruneisen_parameter": 2.38, "slope_cm-1_per_GPa": 6.2, "kinetic_energy_and_motion": "N 73%, Mg 18%"}, {"frequency_cm-1": 489, "symmetry": "B1g", "allowed_in": "Raman", "gruneisen_parameter": 1.37, "slope_cm-1_per_GPa": 3.9, "kinetic_energy_and_motion": "N 57%, Mg 36%"}, {"frequency_cm-1": 496, "symmetry": "B2g", "allowed_in": "Raman", "gruneisen_parameter": 1.66, "slope_cm-1_per_GPa": 4.7, "kinetic_energy_and_motion": "N 87%"}, {"frequency_cm-1": 530, "symmetry": "B3g", "allowed_in": "Raman", "gruneisen_parameter": 0.92, "slope_cm-1_per_GPa": 2.8, "kinetic_energy_and_motion": "N 94%; stretches Ti–N"}, {"frequency_cm-1": 540, "symmetry": "Au", "allowed_in": "neither Raman nor infrared", "gruneisen_parameter": 1.37, "slope_cm-1_per_GPa": 4.3, "kinetic_energy_and_motion": "N 82%, Mg 18%"}, {"frequency_cm-1": 540, "symmetry": "B1u", "allowed_in": "infrared", "gruneisen_parameter": 1.24, "slope_cm-1_per_GPa": 3.9, "kinetic_energy_and_motion": "N 88%"}, {"frequency_cm-1": 542, "symmetry": "B3u", "allowed_in": "infrared", "gruneisen_parameter": 1.56, "slope_cm-1_per_GPa": 4.9, "kinetic_energy_and_motion": "N 74%, Ti 16%; stretches Ti–N"}, {"frequency_cm-1": 561, "symmetry": "B2u", "allowed_in": "infrared", "gruneisen_parameter": 1.28, "slope_cm-1_per_GPa": 4.1, "kinetic_energy_and_motion": "N 90%"}, {"frequency_cm-1": 563, "symmetry": "B3g", "allowed_in": "Raman", "gruneisen_parameter": 1.43, "slope_cm-1_per_GPa": 4.7, "kinetic_energy_and_motion": "N 87%"}, {"frequency_cm-1": 564, "symmetry": "Ag", "allowed_in": "Raman", "gruneisen_parameter": 1.53, "slope_cm-1_per_GPa": 5.0, "kinetic_energy_and_motion": "N 87%; stretches Ti–N"}, {"frequency_cm-1": 573, "symmetry": "Ag", "allowed_in": "Raman", "gruneisen_parameter": 1.6, "slope_cm-1_per_GPa": 5.3, "kinetic_energy_and_motion": "N 88%; stretches Ti–N"}, {"frequency_cm-1": 574, "symmetry": "B3u", "allowed_in": "infrared", "gruneisen_parameter": 1.39, "slope_cm-1_per_GPa": 4.6, "kinetic_energy_and_motion": "N 98%; stretches Ti–N"}, {"frequency_cm-1": 582, "symmetry": "B1u", "allowed_in": "infrared", "gruneisen_parameter": 1.19, "slope_cm-1_per_GPa": 4.0, "kinetic_energy_and_motion": "N 68%, Ti 31%; stretches Ti–N"}, {"frequency_cm-1": 615, "symmetry": "B1g", "allowed_in": "Raman", "gruneisen_parameter": 1.02, "slope_cm-1_per_GPa": 3.6, "kinetic_energy_and_motion": "N 96%"}, {"frequency_cm-1": 615, "symmetry": "B2g", "allowed_in": "Raman", "gruneisen_parameter": 1.44, "slope_cm-1_per_GPa": 5.1, "kinetic_energy_and_motion": "N 80%, Ti 19%; stretches Ti–N"}, {"frequency_cm-1": 645, "symmetry": "B2g", "allowed_in": "Raman", "gruneisen_parameter": 1.05, "slope_cm-1_per_GPa": 3.9, "kinetic_energy_and_motion": "N 94%; stretches Ti–N"}, {"frequency_cm-1": 657, "symmetry": "Ag", "allowed_in": "Raman", "gruneisen_parameter": 0.92, "slope_cm-1_per_GPa": 3.5, "kinetic_energy_and_motion": "N 98%; stretches Ti–N"}, {"frequency_cm-1": 747, "symmetry": "B3u", "allowed_in": "infrared", "gruneisen_parameter": 0.7, "slope_cm-1_per_GPa": 3.0, "kinetic_energy_and_motion": "N 80%, Ti 19%; stretches Ti–N"}, {"frequency_cm-1": 753, "symmetry": "B1u", "allowed_in": "infrared", "gruneisen_parameter": 0.81, "slope_cm-1_per_GPa": 3.5, "kinetic_energy_and_motion": "N 97%; stretches Ti–N"}, {"frequency_cm-1": 756, "symmetry": "B2g", "allowed_in": "Raman", "gruneisen_parameter": 1.0, "slope_cm-1_per_GPa": 4.4, "kinetic_energy_and_motion": "N 89%; stretches Ti–N"}], "bulk_modulus_GPa": 174, "percent_change_of_axes_for_1_percent_of_volume": {"a": 0.37, "b": 0.3, "c": 0.33}}, "structure": {"cell": {"a": 6.073, "b": 4.258, "c": 7.077}, "sites": [["Mg", "4c", 0.0839, 0.25, 0.1198], ["Ti", "4c", 0.0772, 0.25, 0.6282], ["N", "4c", 0.4031, 0.25, 0.64], ["N", "4c", 0.4294, 0.25, 0.1117]], "relaxed_in": "r²SCAN", "starting_structure": "a calculated one from the Materials Project"}, "ground_state": {"method": "r²SCAN", "program": "dft", "energy_above_hull_meV_per_atom": 36, "magnetic_order": "none"}, "notes_on_the_results": {"notes": ["A separate calculation of its harmonic spectrum, by frozen waves, found no imaginary mode at its own wavevectors.", "The remaining notes are on the crystal's structure and ground state.", "The crystal lies 36 meV per atom above another structure of this formula, one from the Materials Project in space group R-3m.", "At its size, the gap in r²SCAN is typically 20 to 40% too narrow, by our tests, and can be under half the real one."]}, "run_times": {"this_property": ["r²SCAN relaxation in a fixed cell, 6 runs (16 atoms, 210 k-points): from 9 s (1 step) to 15 s (5 steps) on 16 vCPUs (AMD EPYC), summing to 73 s.", "r²SCAN DFPT Γ-point phonons with their ground state, 3 runs (16 atoms, 120 k-points): 25 to 63 s each on 16 vCPUs, summing to 2.3 min.", "Together these used 56 vCPU-minutes."]}}